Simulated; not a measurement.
{"formula": "K2O2", "space_group": "Cmce", "property": "Seebeck coefficient against doping and temperature", "of": {"carriers": "holes"}, "method": {"name": "Boltzmann equation at a constant relaxation time, on r²SCAN's bands with spin–orbit coupling", "program": "The DFT code and BoltzTraP2 26.3.1", "known_error": "In our only tests with gaps over 1 eV in r²SCAN, on three oxides and TiCoSb, whose gaps reach 2.2 eV, it fell short of all 14 measured coefficients, typically by a third."}, "notes": ["BoltzTraP2 interpolated the bands from 144 k-points that symmetry leaves distinct, and misses further points near the edges by about 2 meV.", "Each mass is that of one parabolic band with as many holes and the same conductivity or Seebeck coefficient.", "The values without an axis are for grains of all orientations side by side.", "While one sign of carrier conducts, the coefficient depends on how the relaxation time changes with energy, and not on its length. The second set of values has scattering in proportion to the density of states, which in doped crystals missed measurements by more, nearly always falling short, and sometimes had the wrong sign.", "Doping only moves the Fermi level in the static crystal's bands, which is crude at 10²¹ per cm³. Phonon drag and polarons are left out, and whether the crystal can be so doped or so heated isn't calculated.", "The remaining notes are on the crystal's structure and ground state.", "The gap in r²SCAN is typically 20 to 30% too narrow, by our tests."], "caution": "Some of these results are doubtful; see the notes after them.", "structure": {"cell": {"a": 6.694, "b": 6.961, "c": 6.45}, "sites": [["K", "8e", 0.25, 0.159, 0.25], ["O", "8f", 0, 0.0874, 0.5687]], "relaxed_in": "r²SCAN", "starting_structure": "a measured one from the Crystallography Open Database"}, "values": {"net_doping_per_cm3": [1e+18, 1e+19, 1e+20, 1e+21], "seebeck_coefficient_microvolt_per_K": {"300 K": [815, 617, 420, 236], "600 K": [887, 688, 490, 292], "900 K": [914, 716, 518, 319]}, "seebeck_coefficient_with_scattering_by_density_of_states_microvolt_per_K": {"300 K": [682, 484, 290, 125], "600 K": [821, 623, 425, 235], "900 K": [887, 688, 490, 295]}, "seebeck_coefficient_by_axis_microvolt_per_K": {"a": {"300 K": [825, 627, 430, 242], "600 K": [881, 682, 484, 285], "900 K": [900, 702, 504, 304]}, "b": {"300 K": [799, 602, 406, 232], "600 K": [898, 700, 502, 305], "900 K": [930, 731, 533, 334]}, "c": {"300 K": [820, 621, 424, 236], "600 K": [883, 684, 486, 288], "900 K": [911, 712, 514, 315]}}, "conductivity_over_relaxation_time_1e18_per_ohm_m_s": {"300 K": [0.0031, 0.031, 0.31, 2.9], "600 K": [0.002, 0.02, 0.2, 2.0], "900 K": [0.0015, 0.015, 0.15, 1.5]}, "conductivity_over_relaxation_time_by_axis_1e18_per_ohm_m_s": {"a": {"300 K": [0.0023, 0.023, 0.23, 2.2], "600 K": [0.0015, 0.015, 0.15, 1.5], "900 K": [0.0011, 0.011, 0.11, 1.0]}, "b": {"300 K": [0.0029, 0.029, 0.28, 2.5], "600 K": [0.0019, 0.019, 0.19, 1.8], "900 K": [0.0015, 0.015, 0.15, 1.5]}, "c": {"300 K": [0.0043, 0.043, 0.42, 4.1], "600 K": [0.0027, 0.027, 0.27, 2.6], "900 K": [0.002, 0.02, 0.2, 1.9]}}, "fermi_level_below_the_valence_band_top_eV": {"300 K": [-0.17, -0.11, -0.05, 0.02], "600 K": [-0.42, -0.3, -0.18, -0.06], "900 K": [-0.68, -0.5, -0.32, -0.14]}, "conductivity_mass_in_electron_masses": {"300 K": [9.0, 9.0, 9.0, 9.6], "600 K": [14, 14, 14, 14], "900 K": [19, 19, 19, 19]}, "seebeck_mass_in_electron_masses": {"300 K": [12, 12, 12, 13], "600 K": [11, 11, 10, 10], "900 K": [8.7, 8.7, 8.7, 8.5]}, "highest_power_factor_over_relaxation_time_1e10_W_per_m_K2_s": {"300 K": 16, "600 K": 17, "900 K": 15}, "doping_at_that_power_factor_per_cm3": {"300 K": 1e+21, "600 K": 1e+21, "900 K": 1e+21}, "seebeck_coefficient_at_that_power_factor_microvolt_per_K": {"300 K": 236, "600 K": 292, "900 K": 319}, "gap_of_these_bands_eV": 2.95}, "ground_state": {"method": "r²SCAN", "program": "dft", "energy_above_hull_meV_per_atom": 0, "magnetic_order": "none"}, "notes_on_the_results": {"notes": ["The holes are so heavy that they may hop rather than move in bands, which the calculation assumes.", "The bands have a gap of 2.95 eV, against a gap of 2.95 eV without spin–orbit coupling.", "Within 0.3 eV of their top, the valence bands have maxima at the zone-boundary point k = (0, 1, 0) (one valley), at the zone-boundary point k = (0, 1, 0) (one valley, 0.04 eV lower), at the zone-boundary point k = (0, 0, 0.5) (one valley, 0.11 eV lower), at a point near k = (0.27, 0.01, 0) (2 valleys, 0.17 eV lower) and further off at other points. Here k is in the reciprocal axes of the conventional cell. Valleys with a barrier of under 15 meV between them count as one.", "The highest power factor is sought among the dopings of 10¹⁷ to 10²¹ per cm³ that give the coefficient the carriers' own sign, and leave the Fermi level within 0.5 eV of the gap. At 300, 600 and 900 K it is still rising at one of those limits."]}, "run_times": {"this_property": ["r²SCAN+SOC single point with band energies, 3 runs (8 atoms, 72 k-points): from 4 s (bands at 55 k-points) to 18 s (bands at 99 k-points) on 16 vCPUs, summing to 31 s.", "BoltzTraP2, band interpolation and Boltzmann transport (8 atoms, 6 bands, 144 irreducible k-points): 5 s on 4 vCPUs (AMD EPYC).", "BoltzTraP2, band interpolation and search for valleys (8 atoms, 6 bands, 144 irreducible k-points): 3 s on 4 vCPUs (AMD EPYC).", "Together these used 8.8 vCPU-minutes."]}}